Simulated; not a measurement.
{"formula": "RbK2AcI6", "space_group": "R3", "property": "relaxed structure and formation energy", "method": {"name": "r²SCAN+rVV10", "program": "our DFT code", "known_error": "On compounds with a large volume per atom in our tests, it missed measured formation enthalpies by 0.06 eV per atom and volumes by 1.7% on average."}, "notes": ["A learned potential took the relaxation's first steps, and DFT finished it. No distortion of lower symmetry was looked for, except any that an order of spins or orbitals brings, so the crystal may be unstable against one.", "The values with spin–orbit coupling rest on a further run, with no atom moved. All the others leave it out. In our tests on six compounds, our DFT code and VASP differed by 0.01 eV per atom on average in the coupling's effect on the formation energy.", "The hull is built from a list of measured and predicted phases of these elements, in the same method. Most of those were relaxed by a learned potential and then loosely by DFT, which in a few left the potential's cell as it was.", "A label such as K1 counts that element's sites, in the structure's order.", "The formation energy is relative to bcc Rb, bcc K, fcc Ac and solid I₂.", "Our list of phases has no other structure of this formula, so none was compared.", "Actinium has no stable isotope, so this crystal is radioactive.", "The gap of a halide in r²SCAN+rVV10 is typically 25 to 35% too narrow, by our tests.", "With spin–orbit coupling a gap in r²SCAN+rVV10 is usually too narrow, so it needn't be nearer the real one than the gap without."], "values": {"formation_energy_eV_per_atom": -1.706, "energy_above_hull_meV_per_atom": 73, "cohesive_energy_eV_per_atom": 3.23, "band_gap_eV": 4.62, "gap_is_direct": false, "least_direct_gap_eV": 4.65, "density_g_per_cm3": 3.78, "volume_Å3_per_atom": 50.6, "magnetic_order": "none", "formation_energy_with_spin_orbit_eV_per_atom": -1.69, "band_gap_with_spin_orbit_eV": 4.28, "least_direct_gap_with_spin_orbit_eV": 4.36, "dimensions_of_bonding": 3, "is_polar": true, "nearest_neighbours_Å": {"Ac–I": 3.27, "K–I": 3.43, "Rb–I": 3.55}, "neighbours": {"Rb": "6 I (3 at 3.55 and 3 at 3.69 Å) [RbI₆ octahedron, angles 82 to 106°]", "K1": "6 I (3 at 3.43 and 3 at 3.53 Å) [KI₆ octahedron, angles 79 to 99°]", "K2": "6 I (3 at 3.48 and 3 at 3.56 Å) [KI₆ octahedron, angles 76 to 108°]", "Ac": "6 I (3 at 3.27 and 3 at 3.28 Å) [AcI₆ octahedron, angles 84 to 96°]", "I1": "1 Ac at 3.27 Å, 2 K at 3.48 and 3.53 Å and 1 Rb at 3.69 Å", "I2": "1 Ac at 3.28 Å, 2 K at 3.43 and 3.56 Å and 1 Rb at 3.55 Å"}, "lowest_mixture_of_other_formulas": [{"formula": "K2AcI5", "space_group": "Pnma", "share_of_atoms": 0.4, "formation_energy_eV_per_atom": -1.785, "structure_is_by_analogy": true}, {"formula": "Rb2AcI5", "space_group": "Pnma", "share_of_atoms": 0.4, "formation_energy_eV_per_atom": -1.816, "structure_is_by_analogy": true}, {"formula": "KI", "space_group": "Fm-3m", "share_of_atoms": 0.2, "formation_energy_eV_per_atom": -1.693, "structure_is_from": "the Materials Project"}], "energy_above_that_mixture_meV_per_atom": 73}, "structure": {"cell": {"a": 8.782, "c": 22.731}, "sites": [["Rb", "3a", 0, 0, 0], ["K", "3a", 0, 0, 0.2019], ["K", "3a", 0, 0, 0.7178], ["Ac", "3a", 0, 0, 0.5154], ["I", "9b", 0.0363, 0.334, 0.1063], ["I", "9b", 0.0573, 0.6888, 0.2739]], "relaxed_in": "r²SCAN+rVV10", "before_relaxation": {"source": "a calculated one from the Alexandria database", "space_group": "R3", "cell": {"a": 8.925, "c": 23.715}, "sites": [["Rb", "3a", 0, 0, 0], ["K", "3a", 0, 0, 0.1995], ["K", "3a", 0, 0, 0.7095], ["Ac", "3a", 0, 0, 0.5099], ["I", "9b", 0.035, 0.3378, 0.1051], ["I", "9b", 0.0538, 0.6754, 0.2651]]}}, "notes_on_the_results": {"notes": ["No moments survive from a start with parallel spins.", "The band gap is indirect, from Γ to a point near k = (0.07, 0.4, 0.27). The least direct gap lies at Γ. Here k is in the reciprocal axes of the conventional cell."]}, "run_times": {"relaxation_and_ground_state": ["The learned potential PET-MAD, first guess at the structure, which DFT may not use (10 atoms): 11 s on 4 vCPUs (Intel Xeon).", "Our DFT code, r²SCAN+rVV10 single point, 2 runs (10 atoms): 62 s (16 k-points) and 4.0 min (25 k-points, spin-polarised) on 4 vCPUs (Intel Xeon).", "Our DFT code, r²SCAN+rVV10 relaxation, 2 runs (10 atoms): 74 s (98 k-points, 2 steps) and 3.8 min (25 k-points, 10 steps) on 16 vCPUs (Intel Xeon).", "Our DFT code, r²SCAN+rVV10 single point with band energies, 2 runs (10 atoms, 25 k-points): 45 s (bands at 44 k-points) and 75 s (bands at 42 k-points) on 16 vCPUs (Intel Xeon).", "Our DFT code, r²SCAN+rVV10+SOC single point with band energies, 2 runs (10 atoms, 16 k-points): 78 s (bands at 7 k-points) and 5.5 min (with a search for the band edges over many further k-points) on 16 vCPUs.", "Together these used 4.0 vCPU-hours."]}}